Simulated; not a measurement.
{"formula": "Mg3Rh4Sn4", "space_group": "Immm", "property": "Bader charges", "method": {"name": "r²SCAN, with Bader's analysis of the density", "program": "our DFT code", "known_error": "In our tests on over 100 crystals, our DFT code's and VASP's mean charges of an element differed by 0.01 e in the median, and by about 0.3 e at most, in perchlorates, where our DFT code's match a calculation with all the electrons."}, "notes": ["Sites are numbered by element in the order of the structure's list, and are given only where an element's atoms differ by 0.05 e or more.", "A Bader charge is not an oxidation state: in a salt it's usually smaller, and in an alloy it also counts how the atoms share the space.", "Our own script averages the atoms' charges, and gives any maximum of the density on a bond between two like atoms of a non-metal or metalloid to those atoms.", "Electrons between the atoms, as in an electride, count as an atom's unless the density has a maximum there.", "The values leave out spin–orbit coupling."], "values": {"mean_charges_e": {"Mg": 1.57, "Rh": -1.45, "Sn": 0.27}, "charges_of_unlike_sites_e": {"Rh1": -1.75, "Rh2": -1.14}, "mean_basin_volumes_Å3": {"Mg": 6.2, "Rh": 24.9, "Sn": 21.0}}, "structure": {"cell": {"a": 3.143, "b": 8.311, "c": 15.482}, "sites": [["Mg", "2a", 0, 0, 0], ["Mg", "4j", 0.5, 0, 0.4066], ["Rh", "4h", 0, 0.2201, 0.5], ["Rh", "4i", 0, 0, 0.2529], ["Sn", "8l", 0, 0.2979, 0.3371]], "relaxed_in": "r²SCAN", "starting_structure": "a calculated one from the Alexandria database"}, "ground_state": {"method": "r²SCAN", "program": "our DFT code", "energy_above_hull_meV_per_atom": 114, "magnetic_order": "none"}, "run_times": {"this_property": ["Our DFT code, r²SCAN single point with Bader charges (11 atoms, 480 k-points): 26 s on 4 vCPUs (AMD EPYC)."]}}